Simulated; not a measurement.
{"formula": "CaNiGe3", "space_group": "Cmmm", "property": "optical response and colour of a metal", "method": {"name": "r²SCAN", "program": "dft", "known_error": "In our tests on 21 metals, its reflectance near 633 nm missed the measured one by 4 percentage points in the median, but by 19 to 28 in copper, TiN and AuAl₂, and in an earlier test by 38 in VN."}, "notes": ["The spectrum is that of independent particles, without local fields or spin–orbit coupling. The free electrons' damping isn't calculated, but taken as 0.1 eV. The transitions between bands are smeared by 0.1 eV, and their lifetimes, which would smooth peaks and dips, are left out.", "A reflectance is a flat surface's at normal incidence, and the colour is that of its mirror reflection in daylight. They and ε are means over polarisations. The film is free-standing and has that mean ε, and the sunlight is AM1.5G. The sphere is far smaller than the wavelength, and a value for a range is a mean over photon energy.", "The lowest plasmon is taken as the first energy at which ε₁ rises through zero with an ε₂ under 2, or under 5 if that zero is sharp. The strongest peak of energy loss can lie far higher. Over 8 eV ε₁ often grazes zero, so the plasmon can be many eV wide, and another zero could have counted. Its energy hasn't been tested against measurement."], "values": {"unscreened_plasma_energy_of_free_electrons_eV": 4.3, "least_unscreened_plasma_energy_over_polarisations_eV": 2.53, "polarisation_of_plasmon_and_onset": "along c", "lowest_plasmon_eV": 15.92, "interband_onset_eV": null, "reflectance_percent": {"450 nm": 48, "550 nm": 46, "633 nm": 46, "650 nm": 47}, "permittivity_at_633_nm": {"ε1": 3.0, "ε2": 14}, "interband_ε2": {"0.5 eV": 47, "0.75 eV": 26, "1 eV": 23, "1.25 eV": 19, "1.5 eV": 16, "2 eV": 14, "3 eV": 15, "5 eV": 9.9}, "colour_CIELAB": {"L*": 73, "a*": 0, "b*": -2, "C*": 2}, "sunlight_absorbed_by_an_opaque_piece_percent": 46, "daylight_through_a_10_nm_film_percent": 29, "width_of_hyperbolic_range_eV": 0.0, "absorption_of_a_small_sphere_in_water_um2_per_um3": {"400 to 700 nm": 15, "700 to 1350 nm": 6.9}, "mean_interband_ε2_from_800_to_2500_nm": 24}, "structure": {"cell": {"a": 4.066, "b": 21.786, "c": 4.156}, "sites": [["Ca", "4i", 0, 0.168, 0], ["Ni", "4j", 0, 0.3911, 0.5], ["Ge", "4i", 0, 0.4434, 0], ["Ge", "4j", 0, 0.0566, 0.5], ["Ge", "4j", 0, 0.2841, 0.5]], "relaxed_in": "r²SCAN", "starting_structure": "a guess, made by putting other elements into a structure that a learned potential had relaxed, and scaling its cell"}, "ground_state": {"method": "r²SCAN", "program": "dft", "energy_above_hull_meV_per_atom": 0, "magnetic_order": "none"}, "notes_on_the_results": {"notes": ["The free electrons' plasma energy is 4.30 eV (4.8 along a, 2.5 along b and 5.1 along c). The plasmon is given for light polarised along c, where the crystal conducts best. That polarisation's ε₁ first rises through zero at 2.04 eV, but with an ε₂ of 12 that is too damped to count as a plasmon. The lowest zero that is sharp, or has little loss, is the plasmon at 15.92 eV.", "For light polarised along c, the ε₂ of the transitions between bands is already over 1 at 0.3 eV, the lowest energy that is looked at, so no onset is given. A clear window, in which it stays under 1 just above the plasmon, is looked for only where the plasmon lies under 5 eV.", "At 633 nm, by axis, ε is 0.01 + 13i along a, 9.7 + 16i along b and −0.63 + 13i along c. Depending on the polarisation, it reflects 47% along a, 45% along b and 47% along c, a contrast of 2 points.", "The absorption of a small sphere of it in water has no strong, clear peak between 0.5 and 5 eV, but rises to 57 μm² per μm³ by 5 eV. The sphere's plasmon needs ε₁ near −3.5 and a small ε₂.", "From 0.60 eV to 2.03 eV, ε₁ is negative for one polarisation and positive for another, and that is the widest of several such stretches. But to count as hyperbolic it has to be larger in size than ε₂ in both, and no such range is 0.05 eV wide. Within that stretch it comes nearest at 1.38 eV, where ε is −6.6 + 21i along a, 8.4 + 18i along b and −6.7 + 15i along c."]}, "run_times": {"this_property": ["r²SCAN single point with independent-particle optics (10 atoms, 432 k-points, 146 bands, k·p interpolation between the k-points): 2.5 min on 4 vCPUs (AMD EPYC)."]}}